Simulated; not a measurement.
{"material": "amorphous SiO₂/largely crystalline HfO₂ with an oxide layer of 50% Dy and 50% Lu", "family": "dipole layers between amorphous silica and largely crystalline hafnia", "design": {"dopant": "Lu", "codopant": "Dy", "share": 50}, "added_cations_1e14_per_cm2": {"Dy": 3.63, "Lu": 3.63}, "method": "Learned potentials made this structure. NEP89 quenched the two films, and PET-MAD relaxed them, and then, with every mass set to 25 u, melted the middle of the stack at 5000 K, held it at 3200 K for 4.5 ps, cooled it to 1400 K in 9 ps and then to 100 K, and relaxed it. r²SCAN in our DFT code at 500 eV (PAW, Γ point, dipole correction) then relaxed it for up to 12 steps, towards 0.12 eV/Å. Atoms tagged 0 stayed where the potentials put them, and those tagged 2 moved as one body. The undoped stacks' and crystalline oxides' values were calculated beforehand in our DFT code, with the same PAW files. A threshold shift is the vacuum step of a blank, which is the same stack with a layer of HfO₂, less this stack's. The learned potential is poor for open 4f shells, so it melted Y in place of Dy, and only the DFT relaxation tells the two apart. There Dy is trivalent, with its 4f electrons held in the core, so their levels are left out of the gap.", "check_against_measurements": "This method missed its check: for six elements, differences between mean shifts were 0.32 V off, where 0.25 was allowed and predicting no change gives 0.44. That supports a large change's direction, and not its size. The other quantities are unchecked. Measured with Dy alone, in other stacks: about −0.25 V from a 1 nm cap, of which an unknown share reached the interface (Van Elshocht et al., Journal of Vacuum Science and Technology B 27, 209, 2009). No measured shift was compared for Lu.", "limits": "There is no silicon channel, gate metal or fixed charge, and the layer was put at the interface by hand. The potentials have no explicit long-range electrostatics. PET-MAD's energies favour large dipoles more than r²SCAN's do, so it probably exaggerates differences between layers. The slab's free faces can set its gap. The melt's height is fixed by an assumed volume for each oxide, which the added thickness mostly repeats.", "note": "This is one small glass. Its step scatters from glass to glass by 0.6 to 1.2 V, depending on the layer, so only the mean of many is a prediction. A state's shares are as our DFT code divides it among the atoms, and another division would give other shares.", "caution": "Some of these results are doubtful; see the notes after them.", "zero_of_the_shifts": "The blank only adds HfO₂ to HfO₂, which should shift nothing, yet its vacuum step lies 0.26 ± 0.05 V from that of the stack with no layer, for an unknown cause. So the zero of these shifts is unsure by about that much, and those from the blank were mostly more negative than the measured ones.", "threshold_shift_of_all_cells_V": {"mean": -0.386, "standard_error": 0.072, "cells": 128, "mean_from_the_stack_with_no_layer": -0.121}, "r2SCAN": {"vacuum_step_hafnia_less_silica_eV": 0.027, "slab_gap_eV": 4.082, "highest_filled_state_shares": {"O": 0.94, "Si": 0.0, "Hf": 0.05, "Lu": 0.01, "Dy": 0.0}, "lowest_empty_state_shares": {"O": 0.38, "Si": 0.04, "Hf": 0.44, "Lu": 0.01, "Dy": 0.13}, "threshold_shift_V": -1.804, "largest_force_left_eV_per_angstrom": 0.109, "dopants": {"Dy": {"effective_coordination_number": 5.47, "oxygen_bond_angstrom": 2.276, "share_of_its_oxygens_on_Si": 0.62, "share_of_its_oxygens_on_Hf": 0.52}, "Lu": {"effective_coordination_number": 4.54, "oxygen_bond_angstrom": 2.175, "share_of_its_oxygens_on_Si": 0.33, "share_of_its_oxygens_on_Hf": 0.67}}, "Si_O_Si_bridges": 41, "oxygens_on_one_Si": 14, "O_O_bonds": 0}, "structure_from_the_learned_potentials": {"cell_angstrom": [10.5, 10.5, 30.0], "elements": "O O Si O Si Si Si O O O O Si O O O O O O O Si O Si O Si O Si Si O O Si O Si O O O O O Si O O Si O Si Si O O Si O O O O Si Si O O O Si O Si O O O O O O O O Si O Si Si O O O O O Hf O O Hf Hf Hf O O Hf O O O O O Hf O O Hf Hf Hf Hf O O O O O Hf O Hf O O O Hf O O O O O O O Hf Hf Hf Hf Hf O Hf Hf O O O O O O Hf O O Hf O O O Hf O O Hf O O O Lu Dy O Lu Lu O Dy O O Dy Lu O O O Dy O O O O O", "tags": "10101110010010010110101010010010010000111011101000000100111001110110001011212111111121122221121212111121122121122222111111212111111121111221111111111111111111111111", "positions_angstrom": [[6.454, 0.002, 11.17], [4.858, 1.587, 7.83], [5.124, 7.024, 9.657], [4.294, 5.002, 6.909], [0.538, 3.76, 11.662], [4.535, 2.239, 14.122], [10.267, 6.721, 11.725], [9.667, 4.363, 6.313], [8.791, 8.791, 8.456], [1.95, 3.188, 11.175], [9.619, 6.216, 7.976], [8.195, 3.984, 6.934], [4.52, 6.398, 11.02], [8.882, 0.385, 5.362], [7.023, 5.058, 6.578], [9.905, 3.465, 10.525], [2.601, 3.229, 6.097], [1.632, 0.612, 11.702], [3.653, 6.566, 13.563], [2.325, 1.642, 6.198], [9.495, 1.597, 15.336], [7.65, 1.052, 6.208], [4.134, 8.704, 15.832], [9.894, 7.629, 8.713], [3.618, 1.396, 10.225], [5.708, 5.776, 7.165], [1.197, 8.036, 6.437], [0.382, 7.882, 12.672], [0.794, 8.129, 8.034], [0.125, 5.529, 6.883], [6.203, 8.169, 10.077], [8.999, 10.402, 8.462], [2.305, 1.253, 7.801], [8.11, 4.449, 13.988], [0.942, 1.291, 5.455], [7.701, 0.554, 7.76], [5.988, 5.991, 8.753], [3.509, 1.893, 8.708], [8.192, 8.764, 11.909], [8.858, 6.422, 12.572], [4.875, 6.767, 12.571], [0.524, 9.231, 5.584], [6.621, 8.905, 11.469], [2.706, 1.781, 11.524], [1.567, 0.848, 15.479], [8.339, 3.732, 8.531], [0.057, 0.371, 15.449], [3.242, 3.494, 8.717], [4.696, 9.592, 7.274], [5.389, 7.23, 6.504], [7.774, 2.646, 6.155], [4.857, 0.524, 6.572], [4.173, 8.086, 7.181], [7.717, 4.745, 11.116], [3.883, 7.493, 8.675], [3.593, 0.827, 5.589], [8.342, 3.606, 10.128], [5.548, 8.278, 12.551], [7.671, 5.232, 12.66], [1.544, 5.079, 7.543], [6.196, 0.616, 5.674], [7.382, 2.346, 10.439], [3.59, 2.01, 12.841], [10.08, 7.381, 10.285], [0.556, 6.672, 5.816], [9.015, 0.348, 10.055], [0.698, 5.419, 11.792], [10.387, 0.167, 5.942], [2.803, 8.039, 6.321], [2.924, 4.26, 7.312], [7.759, 0.953, 11.107], [10.269, 0.291, 7.552], [5.005, 2.713, 21.397], [8.513, 0.99, 21.784], [6.086, 4.476, 22.815], [5.57, 8.237, 17.996], [1.811, 6.222, 23.791], [5.018, 6.219, 21.331], [8.671, 7.602, 18.021], [1.905, 6.065, 19.742], [6.038, 8.462, 15.857], [8.935, 8.251, 13.867], [6.013, 2.76, 13.708], [8.489, 7.955, 21.865], [9.496, 0.973, 23.569], [7.161, 2.726, 16.205], [0.863, 7.816, 18.748], [6.084, 0.975, 22.822], [8.282, 2.723, 23.916], [3.14, 7.974, 23.753], [6.974, 6.228, 22.196], [2.666, 2.529, 17.862], [10.257, 9.525, 20.269], [1.811, 9.719, 23.795], [4.045, 7.966, 21.861], [6.974, 2.724, 22.197], [1.811, 2.662, 19.686], [8.28, 6.218, 23.912], [8.509, 4.513, 21.842], [5.623, 4.443, 17.627], [10.134, 9.889, 14.115], [10.334, 6.101, 20.28], [9.498, 4.474, 23.556], [10.141, 9.861, 16.659], [10.415, 7.981, 16.973], [3.136, 0.972, 23.742], [0.059, 2.716, 22.853], [0.99, 4.486, 18.622], [6.974, 9.726, 22.2], [7.619, 6.284, 20.168], [2.499, 6.283, 21.853], [8.28, 9.72, 23.922], [0.058, 6.221, 22.856], [0.058, 9.719, 22.864], [6.084, 7.975, 22.823], [0.771, 4.469, 24.629], [4.053, 4.455, 21.911], [4.042, 0.994, 21.902], [6.475, 10.18, 18.548], [9.172, 4.438, 19.876], [6.758, 2.861, 18.187], [6.866, 10.114, 16.626], [9.496, 7.974, 23.565], [9.248, 7.783, 19.965], [3.138, 4.475, 23.741], [3.122, 7.964, 19.892], [3.0, 0.952, 20.152], [2.497, 9.624, 21.874], [7.583, 9.586, 20.152], [6.581, 6.556, 15.963], [3.384, 8.01, 17.577], [5.043, 9.734, 21.262], [0.771, 0.974, 24.638], [9.372, 0.873, 19.896], [1.791, 7.622, 16.192], [4.869, 0.861, 14.934], [0.746, 0.902, 19.086], [1.81, 2.721, 23.789], [0.77, 7.968, 24.636], [3.116, 6.076, 18.0], [1.82, 9.78, 19.831], [3.017, 4.388, 20.145], [5.374, 1.289, 18.322], [2.488, 2.692, 21.911], [6.82, 6.199, 18.147], [3.404, 0.903, 16.657], [3.97, 3.318, 15.256], [2.508, 4.354, 16.931], [9.899, 3.64, 14.898], [6.187, 5.815, 13.026], [6.08, 4.407, 15.339], [8.254, 4.484, 18.112], [8.528, 1.008, 12.505], [7.247, 1.065, 14.798], [1.653, 6.653, 14.371], [7.431, 3.019, 20.165], [2.733, 9.819, 18.0], [10.219, 2.77, 20.196], [10.326, 10.241, 11.937], [7.321, 9.14, 14.419], [0.089, 3.184, 13.059], [8.051, 1.064, 18.447], [9.834, 7.114, 15.203], [1.144, 4.825, 15.324]]}, "structure_after_r2SCAN": {"cell_angstrom": [10.5, 10.5, 30.0], "elements": "O O Si O Si Si Si O O O O Si O O O O O O O Si O Si O Si O Si Si O O Si O Si O O O O O Si O O Si O Si Si O O Si O O O O Si Si O O O Si O Si O O O O O O O O Si O Si Si O O O O O Hf O O Hf Hf Hf O O Hf O O O O O Hf O O Hf Hf Hf Hf O O O O O Hf O Hf O O O Hf O O O O O O O Hf Hf Hf Hf Hf O Hf Hf O O O O O O Hf O O Hf O O O Hf O O Hf O O O Lu Dy O Lu Lu O Dy O O Dy Lu O O O Dy O O O O O", "tags": "10101110010010010110101010010010010000111011101000000100111001110110001011212111111121122221121212111121122121122222111111212111111121111221111111111111111111111111", "positions_angstrom": [[6.458, -0.043, 11.203], [4.858, 1.587, 7.83], [5.119, 7.013, 9.666], [4.294, 5.002, 6.909], [0.517, 3.691, 11.664], [4.62, 2.189, 14.099], [10.264, 6.678, 11.7], [9.667, 4.363, 6.313], [8.791, 8.791, 8.456], [1.953, 3.133, 11.23], [9.619, 6.216, 7.976], [8.195, 3.984, 6.934], [4.508, 6.369, 11.012], [8.882, 0.385, 5.362], [7.023, 5.058, 6.578], [9.915, 3.306, 10.511], [2.601, 3.229, 6.097], [1.654, 0.558, 11.721], [3.683, 6.496, 13.574], [2.325, 1.642, 6.198], [9.584, 1.535, 15.33], [7.65, 1.052, 6.208], [4.176, 8.747, 15.843], [9.894, 7.629, 8.713], [3.61, 1.382, 10.214], [5.708, 5.776, 7.165], [1.197, 8.036, 6.437], [0.402, 7.812, 12.657], [0.794, 8.129, 8.034], [0.125, 5.529, 6.883], [6.2, 8.151, 10.082], [8.999, 10.402, 8.462], [2.305, 1.253, 7.801], [8.137, 4.43, 13.987], [0.942, 1.291, 5.455], [7.701, 0.554, 7.76], [5.988, 5.991, 8.753], [3.509, 1.893, 8.708], [8.211, 8.714, 11.897], [8.859, 6.382, 12.546], [4.893, 6.705, 12.569], [0.524, 9.231, 5.584], [6.639, 8.859, 11.486], [2.724, 1.729, 11.55], [1.652, 0.74, 15.405], [8.339, 3.732, 8.531], [0.133, 0.297, 15.414], [3.242, 3.494, 8.717], [4.696, 9.592, 7.274], [5.389, 7.23, 6.504], [7.774, 2.646, 6.155], [4.857, 0.524, 6.572], [4.173, 8.086, 7.181], [7.768, 4.68, 11.106], [3.883, 7.493, 8.675], [3.593, 0.827, 5.589], [8.358, 3.525, 10.124], [5.573, 8.211, 12.56], [7.696, 5.176, 12.646], [1.544, 5.079, 7.543], [6.196, 0.616, 5.674], [7.375, 2.28, 10.414], [3.656, 1.944, 12.83], [10.074, 7.389, 10.28], [0.556, 6.672, 5.816], [9.016, 0.316, 10.053], [0.652, 5.353, 11.67], [10.387, 0.167, 5.942], [2.803, 8.039, 6.321], [2.924, 4.26, 7.312], [7.763, 0.906, 11.123], [10.269, 0.291, 7.552], [5.055, 2.694, 21.391], [8.55, 0.98, 21.767], [6.124, 4.46, 22.808], [5.636, 8.224, 17.968], [1.849, 6.206, 23.784], [5.064, 6.202, 21.329], [8.718, 7.579, 17.999], [1.967, 6.04, 19.737], [6.074, 8.459, 15.842], [8.959, 8.191, 13.873], [6.097, 2.698, 13.668], [8.522, 7.934, 21.854], [9.534, 0.958, 23.562], [7.304, 2.742, 16.159], [0.931, 7.79, 18.724], [6.122, 0.96, 22.815], [8.32, 2.708, 23.909], [3.179, 7.958, 23.746], [7.012, 6.212, 22.189], [2.713, 2.472, 17.831], [10.315, 9.488, 20.268], [1.85, 9.704, 23.788], [4.091, 7.948, 21.864], [7.013, 2.709, 22.19], [1.867, 2.636, 19.663], [8.318, 6.202, 23.905], [8.545, 4.493, 21.834], [5.679, 4.407, 17.556], [10.167, 9.829, 14.089], [10.379, 6.079, 20.251], [9.536, 4.458, 23.55], [10.228, 9.791, 16.631], [10.476, 7.915, 16.973], [3.175, 0.956, 23.736], [0.098, 2.7, 22.846], [1.084, 4.466, 18.588], [7.013, 9.71, 22.193], [7.656, 6.265, 20.144], [2.542, 6.262, 21.838], [8.318, 9.704, 23.915], [0.097, 6.205, 22.849], [0.096, 9.704, 22.858], [6.122, 7.96, 22.816], [0.81, 4.453, 24.622], [4.097, 4.434, 21.911], [4.079, 0.98, 21.902], [6.56, 10.171, 18.513], [9.198, 4.422, 19.871], [6.836, 2.844, 18.146], [6.966, 10.088, 16.597], [9.535, 7.958, 23.558], [9.279, 7.765, 19.961], [3.177, 4.46, 23.734], [3.178, 7.946, 19.884], [3.064, 0.934, 20.135], [2.55, 9.612, 21.872], [7.65, 9.568, 20.125], [6.612, 6.546, 15.913], [3.436, 7.995, 17.58], [5.094, 9.717, 21.26], [0.809, 0.958, 24.631], [9.432, 0.843, 19.892], [1.854, 7.565, 16.173], [4.964, 0.832, 14.934], [0.8, 0.876, 19.092], [1.848, 2.705, 23.782], [0.808, 7.952, 24.63], [3.199, 6.063, 17.995], [1.878, 9.764, 19.84], [3.083, 4.362, 20.123], [5.457, 1.269, 18.24], [2.537, 2.676, 21.902], [6.861, 6.182, 18.114], [3.454, 0.836, 16.634], [4.065, 3.296, 15.208], [2.616, 4.318, 16.933], [9.898, 3.614, 14.986], [6.198, 5.736, 12.982], [6.138, 4.377, 15.309], [8.321, 4.482, 18.076], [8.56, 0.957, 12.502], [7.331, 1.039, 14.782], [1.655, 6.587, 14.377], [7.456, 3.037, 20.13], [2.781, 9.795, 18.004], [10.259, 2.759, 20.17], [10.343, 10.162, 11.929], [7.363, 9.112, 14.389], [0.052, 3.212, 13.09], [8.117, 1.064, 18.437], [9.884, 7.056, 15.186], [1.198, 4.758, 15.34]]}, "notes_on_the_results": {"known_limit": "Where our DFT code holds a lanthanide's 4f shell in the core, it uses pslibrary's PAW files with an added f projector. That projector was set by agreement with VASP, so a repeat in VASP isn't wholly independent. "}, "run_times": ["melt and quench of 2 cells with the learned potential PET-MAD, 64 runs (164 atoms): 3,044 to 5,144 s each on 4 vCPUs (AMD EPYC).", "r²SCAN relaxation in our DFT code, 128 runs (164 atoms): 127 to 1,263 s each on 16 vCPUs (AMD EPYC, Intel Xeon).", "HSE06 single point in our DFT code, 4 runs (164 atoms): 567 to 900 s each on 16 vCPUs (AMD EPYC)."]}